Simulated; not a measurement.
{"formula": "Ta2IrS6", "space_group": "C2/m", "property": "relaxed structure and formation energy", "method": {"name": "r²SCAN+rVV10", "program": "dft", "known_error": "On layered crystals in our tests, it missed measured formation enthalpies by 0.08 eV per atom and volumes by 1.9% on average. Its competing phases and elements may have used any of our builds. Put on one zero, their energies agreed within 0.13 meV per atom in nine of ten, but about one magnetic run in fifty ended in another state."}, "notes": ["The values with spin–orbit coupling rest on a further run, with no atom moved. All the others leave it out.", "The hull is built from a list of measured and predicted phases of these elements, in the same method. Most of those were relaxed by a learned potential and then loosely by DFT, which in a few left the potential's cell as it was.", "In our tests the cohesive energies of 22 transition metals missed by 0.4 eV per atom on average, and a compound carries its elements' errors in proportion.", "The states at the Fermi level are averaged over about 0.1 eV.", "A label such as S1 counts that element's sites, in the structure's order.", "The formation energy is relative to fcc Ir, bcc Ta and orthorhombic S₈.", "Our list of phases has no other structure of this formula, so none was compared."], "values": {"formation_energy_eV_per_atom": -0.96, "energy_above_hull_meV_per_atom": 59, "cohesive_energy_eV_per_atom": 5.71, "band_gap_eV": 0.0, "states_at_fermi_level_per_eV_per_atom": 0.14, "unenhanced_sommerfeld_coefficient_mJ_per_K2_per_mol_of_atoms": 0.33, "density_g_per_cm3": 7.02, "volume_Å3_per_atom": 19.62, "magnetic_order": "none", "formation_energy_with_spin_orbit_eV_per_atom": -0.955, "band_gap_with_spin_orbit_eV": 0.0, "states_at_fermi_level_with_spin_orbit_per_eV_per_atom": 0.14, "dimensions_of_bonding": 2, "is_polar": false, "nearest_neighbours_Å": {"Ta–S": 2.36, "Ir–S": 2.4}, "neighbours": {"Ir": "6 S (4 at 2.40 and 2 at 2.43 Å) and 4 Ta at 3.14 Å [IrS₆ octahedron, angles 81 to 99°]", "Ta": "6 S at 2.36 to 2.56 Å and 2 Ir at 3.14 Å [TaS₆ octahedron, angles 85 to 99°]", "S1": "1 Ir at 2.43 Å and 2 Ta at 2.45 Å", "S2": "3 Ta (2 at 2.48 and 1 at 2.56 Å)", "S3": "1 Ta at 2.36 Å and 2 Ir at 2.40 Å"}, "shortest_distances_of_other_pairs_Å": {"Ir–Ir": 3.41, "Ta–Ta": 3.41}, "lowest_mixture_of_other_formulas": [{"formula": "TaIrS4", "space_group": "Pmn2_1", "share_of_atoms": 0.667, "formation_energy_eV_per_atom": -0.925, "structure_is_by_analogy": true}, {"formula": "TaS2", "space_group": "P6_3/mmc", "share_of_atoms": 0.333, "formation_energy_eV_per_atom": -1.209, "structure_is_from": "the Materials Project"}], "energy_above_that_mixture_meV_per_atom": 59}, "structure": {"cell": {"a": 12.259, "b": 3.413, "c": 9.673, "beta": 119.26}, "sites": [["Ir", "2a", 0, 0, 0], ["Ta", "4i", 0.3461, 0, 0.6925], ["S", "4i", -0.0063, 0, 0.247], ["S", "4i", 0.322, 0, 0.4143], ["S", "4i", 0.3443, 0, 0.9356]], "relaxed_in": "r²SCAN+rVV10", "before_relaxation": {"source": "a calculated one from the Alexandria database", "space_group": "C2/m", "cell": {"a": 13.756, "b": 3.433, "c": 10.145, "beta": 123.27}, "sites": [["Ir", "2a", 0, 0, 0], ["Ta", "4i", 0.3464, 0, 0.693], ["S", "4i", 0.006, 0, 0.2453], ["S", "4i", 0.3109, 0, 0.4165], ["S", "4i", 0.3565, 0, 0.9348]]}}, "notes_on_the_results": {"notes": ["DFT reaches this structure both by itself and after a learned potential has taken the relaxation's first steps. No distortion of lower symmetry was looked for, except any that an order of spins or orbitals brings, so the crystal may be unstable against one.", "Through its 6 S, Ir shares edges with 2 Ir and 4 Ta. Through its 6 S, Ta shares edges with 2 Ir and 4 Ta.", "The strongest bonds, judged by their lengths, form layers, and the shortest contact between those is S–S at 3.55 Å.", "No lower state came from starting with parallel spins."]}, "run_times": {"relaxation_and_ground_state": ["The learned potential PET-MAD, first guess at the structure, which DFT may not use (9 atoms): 11 s on 4 vCPUs (Intel Xeon).", "r²SCAN+rVV10 single point, 3 runs (9 atoms): from 7 s (54 k-points, spin-polarised) to 12 s (200 k-points, light settings) on 4 vCPUs (AMD EPYC), summing to 28 s.", "r²SCAN+rVV10 single point, 2 runs (9 atoms, 200 k-points, spin-polarised, light settings): 7 to 8 s each on 16 vCPUs (AMD EPYC).", "r²SCAN+rVV10 relaxation, 4 runs (9 atoms): from 9 s (108 k-points, 5 steps) to 14 s (480 k-points, 6 steps) on 16 vCPUs (AMD EPYC), summing to 45 s.", "r²SCAN+rVV10 single point with band energies (9 atoms, 288 k-points, bands at 346 k-points): 11 s on 16 vCPUs (AMD EPYC).", "r²SCAN+rVV10 single point with density of states (9 atoms, 108 k-points, 864-point k-mesh for the density of states): 11 s on 16 vCPUs (AMD EPYC).", "r²SCAN+rVV10+SOC single point with density of states (9 atoms, 108 k-points, 864-point k-mesh for the density of states): 23 s on 16 vCPUs (AMD EPYC).", "Together these used 31 vCPU-minutes."]}}